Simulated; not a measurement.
{"formula": "Ti2MoAl2", "space_group": "C2/m", "property": "orbital make-up of the electronic states", "method": {"name": "r²SCAN, with Löwdin's projections of the states", "program": "our DFT code", "known_error": "In our tests on 61 crystals, our DFT code and VASP agreed within 0.05 eV on a centre and 1 point on a share nine times in ten, but another choice of orbitals often changes a share by 10 to 60% of itself, and typically moves a centre by 0.1 eV, or by 0.3 for an early metal's d and 0.7 for a metal's p."}, "notes": ["Our DFT code projects the states on free atoms' orbitals, made orthogonal by Löwdin's method, and our own script averages over energy, so counts and shares are approximate.", "A shell's centre is the mean energy of the middle 80% of its filled states, over all its element's atoms, and its marks are the means around their 10% and 90% points. Its count includes its share of the bonds, so a formally empty shell has one too.", "Energies are from the Fermi level, and states are counted down to −17 eV. A shell may have gaps between its marks, so its centre is a mean and needn't be a level. Weight in a distant band can pull a mark far out, and the centre too.", "Densities of states are of both spins, and are converged to about 5%, except beside narrow peaks and in dips. Those at the Fermi level are averaged over about 0.1 eV, so beside a steep edge they take in its tail.", "The rest of the states lies in shells that aren't named, such as most elements' outer s, or in no orbital, as between the atoms. Most metals' empty p shells aren't projected on, so their neighbours' counts and shares take in part of that weight."], "structure": {"cell": {"a": 12.92, "b": 4.425, "c": 2.835, "beta": 101.48}, "sites": [["Ti", "4i", 0.3973, 0, 0.1536], ["Mo", "2a", 0, 0, 0], ["Al", "4i", 0.1937, 0, 0.4929]], "relaxed_in": "r²SCAN", "starting_structure": "a calculated one from the Alexandria database"}, "values": {"filled_shells": {"Ti 3d": {"electrons_per_atom": 2.9, "centre_eV": -1.67, "lower_mark_eV": -3.9, "upper_mark_eV": -0.4}, "Mo 4d": {"electrons_per_atom": 5.5, "centre_eV": -2.22, "lower_mark_eV": -3.9, "upper_mark_eV": -1.0}, "Al 3p": {"electrons_per_atom": 2.4, "centre_eV": -3.47, "lower_mark_eV": -7.1, "upper_mark_eV": -1.1}}, "states_at_the_fermi_level_per_eV_per_atom": 0.66, "mean_states_per_eV_per_atom_in_ranges_from_the_fermi_level": {"−1.5 to 0 eV": 0.71, "−0.3 to 0 eV": 0.45, "0 to 0.3 eV": 0.84, "0 to 1.5 eV": 0.74}, "shares_at_the_fermi_level_percent": {"Ti 3d": 66, "Mo 4d": 14, "Al 3p": 11, "the rest": 9}, "states_at_the_fermi_level_per_eV_per_atom_of_its_element": {"Ti 3d": 1.08, "Mo 4d": 0.46, "Al 3p": 0.18}}, "ground_state": {"method": "r²SCAN", "program": "our DFT code", "energy_above_hull_meV_per_atom": 85, "magnetic_order": "none"}, "notes_on_the_results": {"notes": ["Within 1.5 eV of the Fermi level the density of states, per eV and atom and averaged over about 0.1 eV, is highest (1.30) at the lower end of that range. Within 1.5 eV of the Fermi level it is lowest (0.40) at −0.25 eV."]}, "run_times": {"this_property": ["Our DFT code, r²SCAN single point with density of states (5 atoms, 1,053 k-points, 6,144-point k-mesh for the density of states): 20 s on 16 vCPUs (AMD EPYC)."]}}